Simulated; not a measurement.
{"formula": "Li2CaGdF8", "space_group": "I-4", "property": "magnetic ground state among collinear orders", "method": {"name": "r²SCAN", "program": "dft", "known_error": "On compounds whose moments are Gd's in our tests, it told rightly whether a magnet has a net moment or is an antiferromagnet in 74 of 88, and gave a net moment to 14 of the 68 antiferromagnets. Its competing phases and elements may have used any of our builds. Put on one zero, their energies agreed within 0.13 meV per atom in nine of ten, but about one magnetic run in fifty ended in another state."}, "notes": ["The moments are spins alone, and a site's is that within a sphere whose radius is about 0.4 of its atom's shortest bond.", "A label such as F1 counts that element's sites, in the structure's order.", "The polarisation is averaged over about 0.1 eV.", "Without a U, r²SCAN can turn an insulating oxide or halide with moments into a metal.", "r²SCAN can choose the wrong magnetic order in a metal."], "caution": "Some of these results are doubtful; see the notes after them.", "structure": {"cell": {"a": 5.162, "c": 11.02}, "sites": [["Li", "2a", 0, 0, 0], ["Li", "2c", 0, 0.5, 0.25], ["Ca", "2b", 0, 0, 0.5], ["Gd", "2d", 0, 0.5, 0.75], ["F", "8g", 0.1539, 0.2732, 0.9149], ["F", "8g", 0.1605, 0.7766, 0.3298]], "relaxed_in": "r²SCAN", "starting_structure": "a calculated one from the Alexandria database"}, "values": {"magnetic_order": "ferromagnetic", "kind_of_order_is_decided_in_this_method": true, "net_moment_μB_per_formula_unit": 6.0, "magnetisation_T": 0.48, "site_moments_μB": {"Gd": 6.77, "F1": -0.12, "F2": -0.11}, "spin_polarisation_at_fermi_level_percent": 100, "whole_band_gap_of_the_insulating_spin_eV": 6.38, "list_of_orders": [{"order": "parallel spins", "energy_meV_per_magnetic_atom": 0}, {"order": "spins opposed in none of the Gd–Gd pairs at 5.16 Å and half at 6.61 Å", "energy_meV_per_magnetic_atom": 7.4}, {"order": "spins opposed in none of the Gd–Gd pairs at 5.16 Å and all at 6.61 Å", "energy_meV_per_magnetic_atom": 15.5}, {"order": "spins opposed in half of the Gd–Gd pairs at 5.16 Å and half at 6.61 Å", "energy_meV_per_magnetic_atom": 48}, {"order": "spins opposed in all of the Gd–Gd pairs at 5.16 Å and half at 6.61 Å", "energy_meV_per_magnetic_atom": 94}]}, "ground_state": {"method": "r²SCAN", "program": "dft", "energy_above_hull_meV_per_atom": 73}, "notes_on_the_results": {"notes": ["By their coarse meshes of k-points, the list's energies can be several meV off.", "This is the lowest state found from seven collinear starts. The list's distances and energies, per Gd, are from rougher runs with fewer k-points, on the structure relaxed from parallel spins. With the two compared states relaxed and with the full k-points, the best other state of short period (spins opposed in none of the pairs at 5.16 Å and all at 6.61 Å) lies 14.9 meV per Gd higher. An order that turns over less often, as with two layers up and two down, or unevenly, as with one spin in four, lies closer to parallel spins, at +7.6 meV per Gd with the full k-points, but isn't counted as the best other state.", "The ground state's Fermi level lies about 0.1 eV below a gap of about 5.9 eV, with 1 hole between them for every 12 atoms. It is a half-metal, with its gap in the minority spin."]}}